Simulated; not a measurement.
{"formula": "Rb3Ca2PuO6", "space_group": "C2/m", "property": "relaxed structure and formation energy", "method": {"name": "r²SCAN+U (U = 1 eV on Pu)", "program": "dft", "known_error": "On 18 oxides and halides of Np and Pu in our tests, each left out of the fit of its elements' energies, it missed measured formation enthalpies by 0.04 eV per atom on average, but, partly against estimated enthalpies, it put some halides 0.05 to 0.27 too low."}, "notes": ["A learned potential took the relaxation's first steps, and DFT finished it. No distortion of lower symmetry was looked for, except any that an order of spins or orbitals brings, so the crystal may be unstable against one.", "The values with spin–orbit coupling rest on a further run, with no atom moved and the spins started along c. All the others leave it out.", "The hull is built from a list of measured and predicted phases of these elements, in the same method. Most of those were relaxed by a learned potential and then loosely by DFT, which in a few left the potential's cell as it was.", "The energies of the metals with a U, and of O₂, F₂ and Cl₂, each have a shift that is fitted to measured formation enthalpies.", "The density takes Pu's mass number as 244.", "A label such as Rb1 counts that element's sites, in the structure's order.", "The formation energy is relative to bcc Rb, fcc Ca, Pu's fitted energy and O₂'s fitted energy.", "Our list of phases has no other structure of this formula, so none was compared.", "The moments on plutonium are the spins alone, without the orbital moment, which opposes the spin and is usually as large or larger. The real moments on plutonium, and their order, may be quite different, or they may vanish.", "Plutonium has no stable isotope, so this crystal is radioactive.", "The formation energy isn't corrected for spin–orbit coupling.", "In our tests on NpO₂ and PuO₂, the gap in r²SCAN+U was 0.9 to 1.4 eV too narrow (against the measured gaps in McCleskey et al., J. Appl. Phys. 113, 013515, 2013).", "r²SCAN+U can choose the wrong magnetic order, or give one to a crystal that really has none."], "caution": "Some of these results are doubtful; see the notes after them.", "values": {"formation_energy_eV_per_atom": -2.642, "energy_above_hull_meV_per_atom": 0, "band_gap_eV": 1.96, "gap_is_direct": true, "least_direct_gap_eV": 1.96, "density_g_per_cm3": 5.47, "volume_Å3_per_atom": 17.1, "magnetic_order": "ferromagnetic", "kind_of_order_is_decided_in_this_method": false, "net_moment_μB_per_formula_unit": 3.0, "band_gap_with_spin_orbit_eV": 1.95, "dimensions_of_bonding": 3, "is_polar": false, "nearest_neighbours_Å": {"Pu–O": 2.17, "Ca–O": 2.4, "Rb–O": 2.84}, "neighbours": {"Rb1": "6 O (4 at 2.84 and 2 at 3.01 Å)", "Rb2": "6 O (2 at 2.85, 2 at 2.87 and 2 at 2.99 Å)", "Ca": "6 O (2 at 2.40 and 4 at 2.41 Å) [CaO₆ octahedron, angles 76 to 99°]", "Pu": "6 O (4 at 2.17 and 2 at 2.18 Å) [PuO₆ octahedron, angles 86 to 94°]", "O1": "1 Pu at 2.18 Å, 2 Ca at 2.41 Å and 3 Rb (2 at 2.87 and 1 at 3.01 Å)", "O2": "1 Pu at 2.17 Å, 2 Ca at 2.40 and 2.41 Å and 3 Rb (1 at 2.84, 1 at 2.85 and 1 at 2.99 Å)"}, "shortest_distances_of_other_pairs_Å": {"Rb–Rb": 3.43, "Ca–Ca": 3.49, "Ca–Pu": 3.49, "Rb–Ca": 3.78, "Rb–Pu": 3.81}, "lowest_mixture_of_other_formulas": [{"formula": "Rb2CaPuO4", "space_group": "P2/m", "share_of_atoms": 0.444, "formation_energy_eV_per_atom": -2.718, "structure_is_from": "Alexandria"}, {"formula": "Rb5PuO6", "space_group": "C2/m", "share_of_atoms": 0.333, "formation_energy_eV_per_atom": -2.041, "structure_is_from": "Alexandria"}, {"formula": "CaO", "space_group": "Fm-3m", "share_of_atoms": 0.222, "formation_energy_eV_per_atom": -3.293, "structure_is_from": "the Materials Project"}], "energy_above_that_mixture_meV_per_atom": -21}, "structure": {"cell": {"a": 6.054, "b": 10.48, "c": 6.774, "beta": 107.25}, "sites": [["Rb", "2a", 0, 0, 0], ["Rb", "4g", 0, 0.3275, 0], ["Ca", "4h", 0, 0.1664, 0.5], ["Pu", "2d", 0, 0.5, 0.5], ["O", "4i", 0.2564, 0, 0.6806], ["O", "8j", 0.2116, 0.348, 0.678]], "relaxed_in": "r²SCAN+U (U = 1 eV on Pu)", "before_relaxation": {"source": "a calculated one from the Alexandria database", "space_group": "C2/m", "cell": {"a": 6.113, "b": 10.581, "c": 6.824, "beta": 107.31}, "sites": [["Rb", "2a", 0, 0, 0], ["Rb", "4g", 0, 0.3287, 0], ["Ca", "4h", 0, 0.1664, 0.5], ["Pu", "2d", 0, 0.5, 0.5], ["O", "4i", 0.2577, 0, 0.6797], ["O", "8j", 0.2105, 0.3488, 0.6774]]}}, "notes_on_the_results": {"notes": ["Another state ties with parallel spins, which are shown by convention.", "The lowest orders that were compared lie within 1 meV per magnetic atom of each other, so in this method the crystal would order only below about 10 K, if at all, unless other pairs of spins couple more strongly.", "Through its 6 O, Ca shares edges with 3 Ca and 3 Pu. Through its 6 O, Pu shares edges with 6 Ca. That count leaves out Rb.", "The relaxed crystal is itself among the listed phases, one from Alexandria.", "The magnetic order is undecided, since the lowest states are too close to rank with confidence.", "The gap depends on the order: in r²SCAN+U and on the same k-points, another state, with opposed spins and no net moment, has a gap that is 0.07 eV wider.", "Occupations of the f shells' natural orbitals, out of 1 for each spin, with U = 1 eV on Pu: Pu, majority 0.99 × 3, 0.32, 0.31 × 2, 0.00 and minority 0.22, 0.19 × 2, 0.07 × 3, 0.00. These 5f orbitals are found without spin–orbit coupling, which would mix them, so the real states are combinations of them.", "The electrons with a U may settle in several states, and this is the lowest that a search found in this cell.", "The band gap is direct, at the zone-boundary point k = (0.5, 0.5, −0.5). Both edges of the gap belong to the majority spin. The conduction bands are as low at the zone-boundary point k = (0.5, 0.5, 0), to within 0.01 eV. Here k is in the reciprocal axes of the conventional cell."]}, "run_times": {"relaxation_and_ground_state": ["The learned potential PET-OMat, first guess at the structure, which DFT may not use (12 atoms): 8 s on 4 vCPUs (AMD EPYC).", "r²SCAN+U single point, 13 runs: from 11 s (12 atoms, 32 k-points, spin-polarised, light settings) to 35 s (24 atoms, 15 k-points, spin-polarised, light settings) on 4 vCPUs, summing to 4.1 min.", "r²SCAN+U single point, 6 runs (spin-polarised): from 20 s (12 atoms, 48 k-points) to 56 s (24 atoms, 96 k-points) on 16 vCPUs, summing to 2.8 min.", "r²SCAN+U search for the lowest filling of the orbitals, 2 runs (12 atoms, 18 k-points, spin-polarised, light settings): 14 s to 1.8 min each on 4 vCPUs (Intel Xeon).", "r²SCAN+U relaxation (12 atoms, 48 k-points, spin-polarised, 5 steps): 35 s on 16 vCPUs (AMD EPYC).", "r²SCAN+U single point with band energies, 2 runs (12 atoms, 192 k-points, spin-polarised): 22 s (bands at 76 k-points) and 33 s (bands at 119 k-points) on 16 vCPUs (AMD EPYC).", "r²SCAN+U single point with band energies (12 atoms, 30 k-points, bands at 16 k-points, spin-polarised): 28 s on 4 vCPUs (Intel Xeon).", "r²SCAN+U+SOC single point with band energies (12 atoms, 30 k-points, bands at 16 k-points): 36 s on 16 vCPUs (AMD EPYC).", "Together these used 1.8 vCPU-hours."]}}